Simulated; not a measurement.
{"formula": "LaCoB5O10", "space_group": "P2_1/c", "property": "magnetic ordering temperature, exchange couplings and magnons", "method": {"name": "r²SCAN+U (U = 2.3 eV on Co) fit to collinear orders' energies, with a classical Monte Carlo", "program": "The DFT code and UppASD 6.0.2", "known_error": "On oxides and fluorides with a U it was mostly too low, and came within a quarter of the measured ordering temperature for 7 of 9 in our first test but only 1 of 11 in a second, where it gave 0.1 to 2 times the measured one, and it was far too high for a ferromagnetic iodide."}, "notes": ["These values belong to the calculated collinear order, which may well not be the real one, and another order would have others.", "The couplings are from the energies of collinear orders, with the relaxed crystal held. 11 runs were made, in cells of up to 136 atoms. The k-meshes have 8 to 27 points.", "The Curie–Weiss temperature is much rougher than an ordering temperature, and can have the wrong sign where couplings compete.", "A coupling's neighbours are the number of such pairs that an atom of its first site has, on average.", "With the same couplings, quantum spins S would have mean-field and Curie–Weiss temperatures (S + 1)/S times as large as these classical ones.", "With a U the couplings and magnons may still be too strong. Classical spins order too low, which can hide that in the temperature.", "The remaining notes are on the crystal's structure and ground state.", "In our tests on oxides, the gap in r²SCAN with a U missed measured ones by 0.5 eV on average, and was about as often too wide as too narrow.", "r²SCAN+U can choose the wrong magnetic order, or give one to a crystal that really has none."], "caution": "The crystal's structure or ground state is in some doubt; see the notes after the results.", "values": {"curie_temperature_K": null, "mean_field_temperature_K": null, "curie_weiss_temperature_K": 8.0, "model_keeps_the_order": true, "magnon_bandwidth_meV": null, "mean_spins_with_what_they_induce_μB": {"Co": 3.0}, "chief_couplings": [{"pair": "Co–Co", "distance_Å": 3.2, "neighbours": 1, "J_meV": 2.03}, {"pair": "Co–Co", "distance_Å": 5.15, "neighbours": 2, "J_meV": 0.01}, {"pair": "Co–Co", "distance_Å": 6.8, "neighbours": 2, "J_meV": 0.0}, {"pair": "Co–Co", "distance_Å": 6.92, "neighbours": 1, "J_meV": 0.01}, {"pair": "Co–Co", "distance_Å": 7.06, "neighbours": 2, "J_meV": 0.0}]}, "structure": {"cell": {"a": 8.801, "b": 7.631, "c": 12.674, "beta": 131.47}, "sites": [["La", "4e", 0.054, 0.1856, 0.2352], ["Co", "4e", 0.478, 0.5886, 0.8759], ["B", "4e", 0.0962, 0.6723, 0.6103], ["B", "4e", 0.1585, 0.5931, 0.0079], ["B", "4e", 0.2675, 0.0351, 0.0518], ["B", "4e", 0.3581, 0.583, 0.2677], ["B", "4e", 0.4896, 0.183, 0.9161], ["O", "4e", 0.032, 0.7195, 0.9924], ["O", "4e", 0.0836, 0.1085, 0.9145], ["O", "4e", 0.1202, 0.5387, 0.8913], ["O", "4e", 0.2193, 0.7222, 0.2418], ["O", "4e", 0.2268, 0.521, 0.6428], ["O", "4e", 0.3223, 0.535, 0.1392], ["O", "4e", 0.3171, 0.6251, 0.5098], ["O", "4e", 0.3278, 0.0786, 0.8149], ["O", "4e", 0.4383, 0.1538, 0.1274], ["O", "4e", 0.4404, 0.1552, 0.4336]], "relaxed_in": "r²SCAN+U (U = 2.3 eV on Co)", "starting_structure": "a measured one from the Crystallography Open Database"}, "ground_state": {"method": "r²SCAN+U", "program": "dft", "energy_above_hull_meV_per_atom": 0, "magnetic_order": "ferromagnetic", "kind_of_order_is_decided_in_this_method": false}, "notes_on_the_results": {"notes": ["They are fitted to E = −Σ J e·e over pairs of unit vectors, so a positive J favours parallel spins. There are 5 couplings, out to 7.1 Å, which take in those of longer bonds. The fit misses the energies by 0.00 meV per spin, where those energies span 2.1 meV per spin.", "All of one atom's couplings add up to: Co +2.07 meV.", "In the model this order is stable against every small turn, so no spiral, canting or other order lies lower.", "In a classical Monte Carlo (UppASD) it is disordered even at a twenty-fifth of the 8.0 K of mean field, so no ordering temperature or magnons are given. Its couplings of over a twentieth of the strongest join the spins only into small groups.", "The remaining notes are on the crystal's structure and ground state.", "The magnetic order is undecided, since the lowest states are too close to rank with confidence."]}, "run_times": {"this_property": ["r²SCAN+U single point, 11 runs (spin-polarised): from 32 s (68 atoms, 3×3×3 k-mesh) to 68 s (136 atoms, 12 k-points) on 16 vCPUs (AMD EPYC), summing to 9.3 min.", "UppASD, classical Heisenberg Monte Carlo temperature scan with the model's ground state and spin waves (4 spins and 16 couplings per cell, supercells of some thousands of spins): 5 s on 16 vCPUs (Intel Xeon).", "Together these used 2.5 vCPU-hours."]}}